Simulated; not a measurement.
{"material": "amorphous SiO₂/largely crystalline HfO₂ with an oxide layer of 50% Sc and 50% Tc", "family": "dipole layers between amorphous silica and largely crystalline hafnia", "design": {"dopant": "Sc", "codopant": "Tc", "share": 50}, "added_cations_1e14_per_cm2": {"Sc": 3.63, "Tc": 3.63}, "method": "Learned potentials made this structure. NEP89 quenched the two films, and PET-MAD relaxed them, and then, with every mass set to 25 u, melted the middle of the stack at 5000 K, held it at 3200 K for 4.5 ps, cooled it to 1400 K in 9 ps and then to 100 K, and relaxed it. r²SCAN at 500 eV (PAW, Γ point, dipole correction) then relaxed it for up to 12 steps, towards 0.12 eV/Å. Atoms tagged 0 stayed where the potentials put them, and those tagged 2 moved as one body. The undoped stacks' and crystalline oxides' values were calculated beforehand in the DFT code, with the same PAW files. A threshold shift is the vacuum step of a blank, which is the same stack with a layer of HfO₂, less this stack's. In trials with Tc alone, no chain of bonds joined the silica to the hafnia in 8 of 11 cells. The shift of such a cell is that of two separate faces with the oxide between them, and not of a bonded gate stack.", "check_against_measurements": "This method missed its check: for six elements, differences between mean shifts were 0.32 V off, where 0.25 was allowed and predicting no change gives 0.44. That supports a large change's direction, and not its size. The other quantities are unchecked. Measured with Sc alone, in other stacks: −0.05 V for a whole film of its oxide, with fixed charge taken out (Adachi et al., ECS Transactions 11(4), 157, 2007). No measured shift was compared for Tc.", "limits": "There is no silicon channel, gate metal or fixed charge, and the layer was put at the interface by hand. The potentials have no explicit long-range electrostatics. PET-MAD's energies favour large dipoles more than r²SCAN's do, so it probably exaggerates differences between layers. The slab's free faces can set its gap. The melt's height is fixed by an assumed volume for each oxide, which the added thickness mostly repeats.", "note": "This is one small glass. Its step scatters from glass to glass by 0.6 to 1.2 V, depending on the layer, so only the mean of many is a prediction. A state's shares are as the DFT code divides it among the atoms, and another division would give other shares.", "zero_of_the_shifts": "The blank only adds HfO₂ to HfO₂, which should shift nothing, yet its vacuum step lies 0.26 ± 0.05 V from that of the stack with no layer, for an unknown cause. So the zero of these shifts is unsure by about that much, and those from the blank were mostly more negative than the measured ones. This layer's mean shift is negative from the blank and positive from the stack with no layer, so the calculation doesn't show which way it moves a threshold.", "threshold_shift_of_all_cells_V": {"mean": -0.241, "standard_error": 0.084, "cells": 105, "mean_from_the_stack_with_no_layer": 0.039}, "left_out_of_the_mean_because": "the gap was under 0.2 eV", "r2SCAN": {"vacuum_step_hafnia_less_silica_eV": -0.769, "slab_gap_eV": 0.051, "highest_filled_state_shares": {"O": 0.42, "Si": 0.0, "Hf": 0.03, "Tc": 0.54, "Sc": 0.01}, "lowest_empty_state_shares": {"O": 0.43, "Si": 0.0, "Hf": 0.02, "Tc": 0.54, "Sc": 0.01}, "threshold_shift_V": -1.155, "largest_force_left_eV_per_angstrom": 0.067, "dopants": {"Sc": {"effective_coordination_number": 4.59, "oxygen_bond_angstrom": 2.069, "share_of_its_oxygens_on_Si": 0.56, "share_of_its_oxygens_on_Hf": 0.39}, "Tc": {"effective_coordination_number": 4.27, "oxygen_bond_angstrom": 1.775, "share_of_its_oxygens_on_Si": 0.16, "share_of_its_oxygens_on_Hf": 0.47}}, "Si_O_Si_bridges": 42, "oxygens_on_one_Si": 12, "O_O_bonds": 1}, "structure_from_the_learned_potentials": {"cell_angstrom": [10.5, 10.5, 31.0], "elements": "O O O O O Si O Si O O O O Si O Si O Si O Si O O O O Si O Si Si Si O Si O O O Si O Si Si O Si Si O O Si O O Si O Si O O O O O O O Si Si O O O O Si O O O O O O Si O O Si O O O O Hf O Hf Hf Hf Hf O O O O O O O Hf O O O O O O Hf O Hf Hf O O O O O O Hf O O O O Hf O Hf O O O Hf O Hf O O O O Hf O O O O O Hf Hf Hf O O Hf Hf O O Hf O Hf Hf Hf O O O O O Tc Tc O Tc O O O O O Sc O O O Sc Sc O Tc Sc O O O O O", "tags": "1110100010101001100111111110100100011111110100100011001110100000010000101121112222212122212111212212111121221121212122222211221222121111121121121111111111111111111111111111", "positions_angstrom": [[3.138, 3.635, 12.108], [1.45, 8.001, 12.405], [3.422, 6.245, 12.087], [7.817, 4.798, 8.214], [0.144, 3.92, 12.393], [1.522, 1.25, 6.463], [5.402, 3.393, 7.957], [4.64, 0.647, 6.594], [5.435, 10.35, 10.734], [2.52, 8.545, 5.643], [4.134, 4.759, 9.982], [1.077, 5.396, 6.944], [4.409, 0.537, 9.659], [9.558, 6.74, 8.175], [8.636, 4.002, 7.058], [9.428, 0.968, 9.411], [2.892, 7.722, 11.716], [3.071, 0.876, 6.349], [10.462, 2.067, 8.816], [5.834, 10.322, 13.471], [1.587, 5.172, 10.581], [7.72, 6.85, 10.034], [4.02, 8.744, 12.199], [7.869, 4.203, 14.894], [3.284, 1.049, 12.437], [0.024, 8.696, 12.451], [5.464, 9.468, 12.122], [1.106, 8.886, 6.36], [9.419, 3.772, 15.41], [4.436, 5.568, 5.962], [0.708, 10.421, 5.9], [0.556, 2.842, 10.08], [4.964, 9.688, 5.961], [10.241, 6.297, 6.756], [1.336, 2.779, 5.858], [2.877, 0.821, 13.974], [3.068, 4.957, 11.186], [8.997, 1.152, 13.246], [4.05, 2.336, 11.784], [9.181, 0.174, 10.769], [2.59, 7.741, 10.123], [9.509, 4.991, 10.199], [2.011, 4.146, 6.49], [8.209, 9.462, 10.378], [1.316, 8.785, 7.987], [4.153, 4.334, 8.442], [10.414, 9.074, 14.062], [5.995, 3.208, 6.433], [0.04, 7.7, 5.978], [4.352, 5.691, 7.583], [9.247, 7.778, 12.057], [1.511, 1.607, 14.31], [7.597, 3.036, 6.327], [9.241, 5.176, 6.088], [3.023, 10.202, 9.552], [0.284, 4.251, 10.842], [7.917, 8.036, 11.108], [9.753, 3.099, 7.799], [6.579, 8.272, 11.969], [5.626, 4.54, 5.568], [3.855, 8.33, 7.882], [4.02, 8.399, 6.252], [4.667, 7.1, 5.516], [5.421, 1.825, 5.829], [1.115, 1.322, 8.008], [4.051, 2.02, 10.191], [2.792, 3.655, 7.843], [5.012, 0.698, 8.178], [2.661, 8.774, 8.904], [3.067, 4.83, 5.448], [7.93, 3.783, 13.362], [8.626, 5.834, 9.144], [5.878, 1.596, 18.4], [3.727, 0.351, 19.64], [2.194, 2.006, 25.551], [0.715, 5.715, 19.651], [3.82, 6.69, 21.395], [0.75, 0.203, 19.595], [7.444, 8.404, 25.124], [2.192, 5.817, 24.028], [0.444, 8.405, 25.126], [0.444, 3.153, 25.126], [7.444, 6.931, 23.736], [6.629, 0.653, 16.191], [0.443, 9.655, 23.542], [2.178, 0.408, 21.93], [0.444, 1.682, 23.736], [5.695, 7.259, 25.55], [0.444, 4.405, 23.543], [3.898, 9.937, 21.406], [9.192, 9.698, 25.497], [0.785, 6.13, 16.851], [0.262, 2.962, 20.617], [8.607, 1.929, 17.885], [9.193, 2.006, 25.55], [7.618, 8.01, 20.978], [3.944, 8.404, 25.127], [7.443, 1.681, 23.736], [7.183, 4.63, 21.252], [5.693, 5.817, 24.028], [5.559, 0.497, 21.843], [9.594, 0.414, 21.749], [6.723, 8.119, 18.397], [7.018, 5.47, 19.468], [2.193, 7.257, 25.552], [9.135, 4.862, 17.605], [5.692, 0.568, 24.025], [9.193, 7.257, 25.551], [4.27, 9.378, 17.202], [3.88, 6.011, 19.532], [3.941, 4.403, 23.545], [0.72, 9.59, 21.46], [7.443, 9.654, 23.54], [9.592, 1.506, 20.138], [3.942, 9.654, 23.543], [5.316, 6.221, 17.444], [2.191, 9.699, 25.5], [2.193, 0.568, 24.026], [0.444, 6.932, 23.737], [9.194, 0.569, 24.025], [5.693, 2.008, 25.551], [5.693, 4.449, 25.502], [5.65, 5.861, 21.905], [9.075, 5.378, 21.76], [7.443, 3.153, 25.126], [3.944, 1.681, 23.737], [2.421, 8.347, 21.508], [3.943, 6.93, 23.74], [7.441, 4.404, 23.543], [2.19, 4.448, 25.503], [7.385, 6.077, 17.55], [9.194, 5.818, 24.027], [0.599, 7.297, 18.624], [10.14, 8.378, 20.127], [0.906, 3.406, 17.815], [2.652, 2.686, 16.139], [4.955, 4.501, 18.686], [9.193, 4.447, 25.499], [5.42, 3.546, 20.442], [4.599, 7.839, 18.45], [5.694, 9.699, 25.499], [2.37, 10.28, 18.376], [0.435, 4.748, 21.344], [3.944, 3.153, 25.127], [10.472, 10.055, 11.55], [9.707, 0.761, 15.732], [7.516, 5.611, 15.556], [8.496, 1.293, 11.85], [5.524, 2.53, 12.338], [9.886, 9.586, 15.704], [7.06, 2.083, 17.173], [8.229, 10.275, 19.393], [0.141, 4.476, 16.768], [3.118, 9.853, 14.541], [6.979, 2.864, 15.371], [2.201, 5.62, 21.923], [0.429, 9.088, 17.023], [2.058, 1.097, 17.016], [6.108, 1.711, 20.409], [3.713, 3.6, 17.489], [7.897, 2.634, 20.679], [4.772, 8.314, 20.442], [10.405, 2.756, 13.829], [4.856, 10.212, 15.434], [8.38, 8.901, 15.976], [8.194, 8.52, 19.52], [6.969, 1.908, 13.38], [1.286, 3.981, 15.317], [8.993, 7.323, 18.224], [6.612, 3.876, 17.567], [3.99, 1.661, 14.991], [2.411, 8.209, 18.614]]}, "structure_after_r2SCAN": {"cell_angstrom": [10.5, 10.5, 31.0], "elements": "O O O O O Si O Si O O O O Si O Si O Si O Si O O O O Si O Si Si Si O Si O O O Si O Si Si O Si Si O O Si O O Si O Si O O O O O O O Si Si O O O O Si O O O O O O Si O O Si O O O O Hf O Hf Hf Hf Hf O O O O O O O Hf O O O O O O Hf O Hf Hf O O O O O O Hf O O O O Hf O Hf O O O Hf O Hf O O O O Hf O O O O O Hf Hf Hf O O Hf Hf O O Hf O Hf Hf Hf O O O O O Tc Tc O Tc O O O O O Sc O O O Sc Sc O Tc Sc O O O O O", "tags": "1110100010101001100111111110100100011111110100100011001110100000010000101121112222212122212111212212111121221121212122222211221222121111121121121111111111111111111111111111", "positions_angstrom": [[3.067, 3.636, 12.116], [1.319, 7.921, 12.366], [3.356, 6.234, 12.085], [7.817, 4.798, 8.214], [-0.005, 3.911, 12.418], [1.522, 1.25, 6.463], [5.402, 3.393, 7.957], [4.64, 0.647, 6.594], [5.372, 10.326, 10.725], [2.52, 8.545, 5.643], [4.089, 4.75, 9.984], [1.077, 5.396, 6.944], [4.375, 0.545, 9.65], [9.558, 6.74, 8.175], [8.636, 4.002, 7.058], [9.423, 0.961, 9.409], [2.781, 7.688, 11.701], [3.071, 0.876, 6.349], [10.462, 2.067, 8.816], [5.644, 10.231, 13.457], [1.527, 5.157, 10.615], [7.66, 6.829, 9.987], [3.889, 8.732, 12.171], [7.447, 3.931, 14.995], [3.035, 1.062, 12.443], [-0.095, 8.641, 12.438], [5.345, 9.41, 12.086], [1.106, 8.886, 6.36], [8.909, 3.446, 15.65], [4.436, 5.568, 5.962], [0.708, 10.421, 5.9], [0.527, 2.839, 10.095], [4.964, 9.688, 5.961], [10.241, 6.297, 6.756], [1.336, 2.779, 5.858], [2.487, 0.761, 13.924], [3.018, 4.941, 11.185], [8.776, 0.972, 13.221], [3.906, 2.288, 11.825], [9.104, 0.142, 10.74], [2.54, 7.725, 10.102], [9.477, 4.996, 10.214], [2.011, 4.146, 6.49], [8.145, 9.427, 10.313], [1.316, 8.785, 7.987], [4.153, 4.334, 8.442], [10.253, 8.979, 14.064], [5.995, 3.208, 6.433], [0.04, 7.7, 5.978], [4.352, 5.691, 7.583], [9.12, 7.742, 12.037], [1.101, 1.535, 14.233], [7.597, 3.036, 6.327], [9.241, 5.176, 6.088], [2.995, 10.207, 9.537], [0.226, 4.232, 10.879], [7.821, 8.017, 11.058], [9.753, 3.099, 7.799], [6.471, 8.235, 11.904], [5.626, 4.54, 5.568], [3.855, 8.33, 7.882], [4.02, 8.399, 6.252], [4.667, 7.1, 5.516], [5.421, 1.825, 5.829], [1.115, 1.322, 8.008], [3.993, 2.003, 10.223], [2.792, 3.655, 7.843], [5.012, 0.698, 8.178], [2.661, 8.774, 8.904], [3.067, 4.83, 5.448], [7.82, 3.514, 13.492], [8.626, 5.834, 9.144], [5.166, 1.351, 18.31], [3.103, 0.107, 19.691], [1.461, 1.67, 25.574], [0.013, 5.5, 19.736], [3.091, 6.349, 21.388], [0.066, -0.056, 19.616], [6.711, 8.068, 25.148], [1.459, 5.481, 24.052], [-0.29, 8.069, 25.15], [-0.289, 2.817, 25.15], [6.711, 6.594, 23.76], [6.107, 0.368, 16.163], [-0.29, 9.319, 23.565], [1.478, 0.107, 21.947], [-0.289, 1.346, 23.76], [4.961, 6.923, 25.574], [-0.289, 4.069, 23.567], [3.19, 9.61, 21.448], [8.458, 9.362, 25.521], [0.206, 5.916, 16.945], [-0.539, 2.681, 20.604], [7.951, 1.625, 17.963], [8.459, 1.67, 25.573], [6.867, 7.633, 20.976], [3.211, 8.067, 25.151], [6.709, 1.345, 23.759], [6.457, 4.268, 21.293], [4.96, 5.481, 24.052], [4.824, 0.193, 21.872], [8.872, 0.116, 21.79], [6.036, 7.849, 18.409], [6.355, 5.146, 19.493], [1.46, 6.921, 25.576], [8.577, 4.621, 17.794], [4.959, 0.232, 24.049], [8.46, 6.921, 25.575], [3.686, 9.107, 17.182], [3.188, 5.727, 19.502], [3.208, 4.067, 23.568], [0.005, 9.328, 21.502], [6.71, 9.318, 23.564], [8.779, 1.195, 20.17], [3.208, 9.317, 23.566], [4.704, 5.941, 17.451], [1.458, 9.362, 25.524], [1.459, 0.232, 24.05], [-0.29, 6.596, 23.761], [8.46, 0.233, 24.048], [4.96, 1.672, 25.574], [4.959, 4.113, 25.526], [4.909, 5.508, 21.918], [8.342, 5.044, 21.788], [6.71, 2.817, 25.15], [3.21, 1.345, 23.761], [1.676, 8.036, 21.494], [3.21, 6.594, 23.764], [6.708, 4.068, 23.567], [1.457, 4.112, 25.527], [6.774, 5.804, 17.604], [8.46, 5.482, 24.051], [-0.078, 7.057, 18.688], [9.431, 8.147, 20.163], [0.395, 3.146, 17.935], [2.03, 2.426, 16.166], [4.325, 4.238, 18.686], [8.46, 4.111, 25.523], [4.678, 3.243, 20.426], [3.942, 7.561, 18.45], [4.961, 9.363, 25.523], [1.687, 10.073, 18.455], [-0.301, 4.427, 21.382], [3.21, 2.817, 25.151], [10.372, 10.007, 11.553], [9.149, 0.556, 15.685], [7.045, 5.345, 15.61], [8.34, 1.207, 11.819], [5.361, 2.423, 12.436], [9.404, 9.4, 15.594], [6.441, 1.822, 17.168], [7.506, 9.997, 19.456], [-0.418, 4.241, 16.944], [2.684, 9.745, 14.389], [6.485, 2.617, 15.343], [1.488, 5.282, 21.942], [-0.222, 8.887, 17.001], [1.435, 0.801, 16.998], [5.253, 1.367, 20.356], [3.13, 3.32, 17.479], [7.081, 2.277, 20.717], [4.041, 8.004, 20.454], [9.956, 2.792, 13.838], [4.309, 9.986, 15.495], [7.918, 8.636, 15.607], [7.512, 8.208, 19.577], [6.722, 1.589, 13.44], [0.717, 3.817, 15.428], [8.338, 7.116, 18.181], [6.032, 3.607, 17.562], [3.505, 1.478, 15.088], [1.726, 8.012, 18.598]]}, "run_times": ["melt and quench of 2 cells with the learned potential PET-MAD, 64 runs (172 atoms): 2,296 to 7,483 s each on 4 vCPUs (AMD EPYC, Intel Xeon).", "r²SCAN relaxation, 128 runs (172 atoms): 174 to 1,281 s each on 16 vCPUs (AMD EPYC, Intel Xeon).", "HSE06 single point, 4 runs (172 atoms): 741 to 2,002 s each on 16 vCPUs (AMD EPYC, Intel Xeon)."]}